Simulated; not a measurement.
{"formula": "TiMoF6", "space_group": "C2/m", "property": "lattice thermal conductivity", "of": {"temperature_K": 300}, "method": {"name": "harmonic phonons by finite displacements in r²SCAN+U", "program": "Our DFT code for the forces and phonopy 4.13 for the interpolation, with our own scripts for the force constants and sums", "known_error": "In our tests of r²SCAN, 11 of 136 crystals with a measured structure had an imaginary mode, and in 7 crystals whose lowest mode was at 20i to 73i cm⁻¹, VASP's lay within 9 cm⁻¹ of it."}, "notes": ["Wavevectors q are in the reciprocal axes of the conventional cell.", "The remaining notes are on the crystal's structure and ground state.", "The gap in r²SCAN+U may be too narrow, but a U on Mo or W can also open a gap in a crystal that is really a metal.", "r²SCAN+U can choose the wrong magnetic order, or give one to a crystal that really has none.", "With a U, an order of the d orbitals can distort a crystal far more than it really does."], "caution": "Some of these results are doubtful; see the notes after them.", "values": {"conductivity_W_per_m_K": null}, "structure": {"cell": {"a": 7.855, "b": 8.085, "c": 5.58, "beta": 134.69}, "sites": [["Ti", "2a", 0, 0, 0], ["Mo", "2b", 0, 0.5, 0], ["F", "4g", 0, 0.2465, 0], ["F", "4i", 0.1902, 0, 0.8986], ["F", "4i", 0.297, 0, 0.4927]], "relaxed_in": "r²SCAN+U (U = 1.4 eV on Ti and 2.7 eV on Mo)", "starting_structure": "a calculated one from the Open Quantum Materials Database"}, "ground_state": {"method": "r²SCAN+U", "program": "our DFT code", "energy_above_hull_meV_per_atom": 15, "magnetic_order": "antiferromagnetic", "kind_of_order_is_decided_in_this_method": false}, "notes_on_the_results": {"notes": ["No conductivity was calculated, since the Boltzmann equation needs every phonon to be real.", "There are imaginary modes at 4 of the 6 wavevectors that were calculated. The lowest calculated mode is 59i cm⁻¹ at q = (1, 0, 1/2). It has 100% of its kinetic energy on F. F moves furthest. So the crystal would distort at 0 K, unless zero-point motion prevents it. Heat can make such a structure stable, which harmonic phonons can't show.", "Its d or f orbitals are ordered, and how its modes split depends on which of their states the search found.", "The remaining notes are on the crystal's structure and ground state.", "The crystal's relaxation began in space group Fm-3m with 8 atoms in the primitive cell, and didn't keep that symmetry.", "The magnetic order is undecided, since the order that was lowest in rougher runs has no final run on this structure.", "The pattern of the opposed spins is in doubt, since the order that was lowest in rougher runs seems to lack a change of structure by which the ground state gained."]}, "run_times": {"this_property": ["Our DFT code, r²SCAN+U single point, 75 runs (spin-polarised): from 24 s (16 atoms, 108 k-points) to 3.9 min (32 atoms, 54 k-points) on 16 vCPUs, summing to 1.9 h.", "Our DFT code, PBEsol+U single point, 4 runs (16 atoms, spin-polarised): from 8 s (30 k-points, light settings) to 17 s (32 k-points) on 4 vCPUs (AMD EPYC), summing to 42 s.", "Our DFT code, PBEsol+U single point (16 atoms, 150 k-points, spin-polarised): 11 s on 16 vCPUs (AMD EPYC).", "Our DFT code, PBEsol+U search for the lowest filling of the orbitals, 2 runs (16 atoms, 16 k-points, spin-polarised, light settings): 5 to 45 s each on 4 vCPUs (AMD EPYC).", "Our DFT code, PBEsol+U relaxation (16 atoms, 32 k-points, spin-polarised, 7 steps): 16 s on 16 vCPUs (AMD EPYC).", "Our DFT code, PBEsol+U single point with band energies, 2 runs (16 atoms, 150 k-points, spin-polarised): 11 s (bands at 21 k-points) and 14 s (bands at 89 k-points) on 16 vCPUs (AMD EPYC).", "Our DFT code, PBEsol+U DFPT permittivity and Born charges with their ground state (16 atoms, 64 k-points, further k-points of its own for the field's response, spin-polarised): 61 s on 16 vCPUs (AMD EPYC).", "phonopy, phonon spectrum and thermal properties from given force constants (8 atoms): 4 s on 4 vCPUs (AMD EPYC).", "phonopy, phonon density of states from given force constants (8 atoms): 2 s on 4 vCPUs (AMD EPYC).", "Together these used 32 vCPU-hours."]}}